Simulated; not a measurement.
{"formula": "NbCrAlC", "space_group": "P6_3mc", "property": "electric field gradients and quadrupole couplings", "method": {"name": "r²SCAN", "program": "dft", "known_error": "In our tests on 74 crystals, none a known magnet or with a U, 83 quadrupole couplings lay typically 10% from the measured ones, but small ones can be far off, and in four salts with nearly degenerate d orbitals Fe's Mössbauer splittings were mostly 1.6 to 3 times too large."}, "notes": ["The gradients are for atoms at rest. Vzz is the tensor's principal value of largest size. A coupling is the size of eQVzz/h, for the isotope's tabulated quadrupole moment Q (Stone, IAEA, INDC(NDS)-0833, 2021).", "The remaining notes are on the crystal's structure and ground state.", "r²SCAN puts the magnetic metals Cr, Fe and Co too low in energy beside many of their compounds, so one that has been made can seem unstable, most of all where that element is among its competing phases.", "r²SCAN can give a metal moments that are too large, or that the real one lacks, and can choose the wrong order."], "caution": "Some of these results are doubtful; see the notes after them.", "structure": {"cell": {"a": 3.013, "c": 13.493}, "sites": [["Nb", "2b", "1/3", "2/3", 0], ["Cr", "2b", "1/3", "2/3", 0.3278], ["Al", "2b", "1/3", "2/3", 0.6688], ["C", "2a", 0, 0, 0.4009]], "relaxed_in": "r²SCAN", "starting_structure": "a calculated one from the Open Quantum Materials Database"}, "values": {"sites": {"Nb": {"Vzz_1e21_V_per_m2": 5.19, "asymmetry": 0.18, "isotope": "93Nb", "quadrupole_coupling_size_MHz": 40.2, "highest_NQR_line_MHz": 6.68}, "Cr": {"Vzz_1e21_V_per_m2": 1.71, "asymmetry": 0.39, "isotope": "53Cr", "quadrupole_coupling_size_MHz": 6.2, "highest_NQR_line_MHz": 3.18}, "Al": {"Vzz_1e21_V_per_m2": -3.91, "asymmetry": 0.04, "Vzz_axis": "along c", "isotope": "27Al", "quadrupole_coupling_size_MHz": 13.8, "highest_NQR_line_MHz": 4.15}, "C": {"Vzz_1e21_V_per_m2": 0.42, "asymmetry": 0.21}}}, "ground_state": {"method": "r²SCAN", "program": "dft", "energy_above_hull_meV_per_atom": 135, "magnetic_order": "antiferromagnetic"}, "notes_on_the_results": {"notes": ["Among the atoms of Al, Vzz lies along 2 different directions.", "By Löwdin's projections, Al's p orbital along the axis of Vzz holds 0.96 electrons, and the two across it 0.67 each on average. These counts move charge from anions to cations, so they compare only between sites with like neighbours, and to about 0.03 electron. In our tests such counts followed large changes of a gradient, but not always those of about 10%.", "At Nb, Cr and C, a coarser mesh of k-points may change the gradient by up to a quarter, or by 0.04 × 10²¹ V/m² where it is small.", "The gradients are those of the magnetic state, whose order, uneven filling of the orbitals or slight distortion can give a site a gradient or an asymmetry that the structure's symmetry forbids. Where it makes a site's atoms differ, the largest is given. Vzz runs from +4.91 to +5.19 at Nb and from +0.34 to +1.71 at Cr. An NQR line leaves out the hyperfine field of that order, which would split it.", "The remaining notes are on the crystal's structure and ground state.", "A non-collinear magnetic order, of which none was calculated, is likely to be lower.", "In its magnetic order, a distortion shifts atoms by up to 0.03 Å, which is averaged out in the structure that is given."]}, "run_times": {"this_property": ["r²SCAN single point with electric field gradients, 2 runs (32 atoms, spin-polarised): 68 s (120 k-points) and 3.3 min (234 k-points) on 16 vCPUs (Intel Xeon).", "r²SCAN single point (32 atoms, 256 k-points, spin-polarised): 4.0 min on 16 vCPUs (Intel Xeon).", "Together these used 2.3 vCPU-hours."]}}